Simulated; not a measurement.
{"formula": "Ba3TeSe2", "space_group": "Immm", "property": "relaxed structure and formation energy", "method": {"name": "r²SCAN+rVV10", "program": "dft"}, "notes": ["A learned potential took the relaxation's first steps, and DFT finished it. No distortion of lower symmetry was looked for, except any that an order of spins or orbitals brings, so the crystal may be unstable against one.", "The values with spin–orbit coupling rest on a further run, with no atom moved. All the others leave it out.", "The hull is built from a list of measured and predicted phases of these elements, in the same method. Most of those were relaxed by a learned potential and then loosely by DFT, which in a few left the potential's cell as it was.", "A label such as Ba1 counts that element's sites, in the structure's order.", "The formation energy is relative to bcc Ba, trigonal Te and trigonal Se.", "The gap in r²SCAN+rVV10 is typically 20 to 30% too narrow, by our tests.", "With spin–orbit coupling a gap in r²SCAN+rVV10 is usually too narrow, so it needn't be nearer the real one than the gap without."], "values": {"formation_energy_eV_per_atom": -2.283, "energy_above_hull_meV_per_atom": 18, "cohesive_energy_eV_per_atom": 4.71, "band_gap_eV": 2.05, "gap_is_direct": false, "least_direct_gap_eV": 2.31, "density_g_per_cm3": 5.02, "volume_Å3_per_atom": 38.42, "magnetic_order": "none", "formation_energy_with_spin_orbit_eV_per_atom": -2.281, "band_gap_with_spin_orbit_eV": 1.87, "least_direct_gap_with_spin_orbit_eV": 2.12, "dimensions_of_bonding": 3, "is_polar": false, "nearest_neighbours_Å": {"Ba–Se": 3.29, "Ba–Te": 3.38}, "neighbours": {"Ba1": "4 Se at 3.35 Å and 2 Te at 3.38 Å [BaSe₄Te₂ octahedron]", "Ba2": "4 Se (2 at 3.29 and 2 at 3.39 Å) and 2 Te at 3.47 Å [BaSe₄Te₂ octahedron, angles 87 to 93°]", "Te": "6 Ba (2 at 3.38 and 4 at 3.47 Å)", "Se": "6 Ba (2 at 3.29, 2 at 3.35 and 2 at 3.39 Å)"}, "lowest_mixture_of_other_formulas": [{"formula": "BaSe", "space_group": "Fm-3m", "share_of_atoms": 0.667, "formation_energy_eV_per_atom": -2.395, "structure_is_from": "the Materials Project"}, {"formula": "BaTe", "space_group": "Fm-3m", "share_of_atoms": 0.333, "formation_energy_eV_per_atom": -2.114, "structure_is_from": "the Materials Project"}], "energy_above_that_mixture_meV_per_atom": 18}, "structure": {"cell": {"a": 4.757, "b": 6.769, "c": 14.317}, "sites": [["Ba", "2a", 0, 0, 0], ["Ba", "4i", 0, 0, 0.3236], ["Te", "2d", 0.5, 0, 0.5], ["Se", "4j", 0.5, 0, 0.1652]], "relaxed_in": "r²SCAN+rVV10", "before_relaxation": {"source": "a calculated one from the Alexandria database", "space_group": "Immm", "cell": {"a": 4.807, "b": 6.845, "c": 14.478}, "sites": [["Ba", "2a", 0, 0, 0], ["Ba", "4i", 0, 0, 0.3239], ["Te", "2d", 0.5, 0, 0.5], ["Se", "4j", 0.5, 0, 0.1654]]}}, "notes_on_the_results": {"notes": ["Through its 2 Te and 4 Se, each Ba shares edges with 12 Ba, and corners with 6 Ba (Ba–Se/Te–Ba 175 to 180°).", "Another structure of this formula, one from OQMD in space group P-3m1, lies 7 meV per atom below the crystal. That structure has a formation energy of −2.290 eV per atom and 38.4 Å³ per atom, and is listed with 6 atoms in its primitive cell. On its own mesh of k-points, that structure's gap is 2.1 eV in r²SCAN+rVV10.", "No moments survive from a start with parallel spins.", "The band gap is indirect, from Γ to the zone-boundary point k = (0.5, 0, 0.5). The least direct gap lies at the zone-boundary point k = (0, 0, 1). Here k is in the reciprocal axes of the conventional cell."], "on_the_method": {"known_error": "On compounds with a large volume per atom in our tests, it missed measured formation enthalpies by 0.06 eV per atom and volumes by 1.7% on average. Its competing phases and elements may have used any of our builds. Put on one zero, their energies agreed within 0.13 meV per atom in nine of ten, but about one magnetic run in fifty ended in another state."}}, "run_times": {"relaxation_and_ground_state": ["The learned potential PET-MAD, first guess at the structure, which DFT may not use (6 atoms): 10 s on 4 vCPUs (AMD EPYC).", "r²SCAN+rVV10 single point, 2 runs (6 atoms): 6 s (24 k-points) and 10 s (48 k-points, spin-polarised) on 4 vCPUs (AMD EPYC).", "r²SCAN+rVV10 relaxation (6 atoms, 48 k-points, 5 steps): 12 s on 4 vCPUs (AMD EPYC).", "r²SCAN+rVV10 relaxation (6 atoms, 160 k-points, 3 steps): 9 s on 16 vCPUs (AMD EPYC).", "r²SCAN+rVV10 single point with band energies, 2 runs (6 atoms, 48 k-points): 8 s (bands at 20 k-points) and 13 s (bands at 62 k-points) on 4 vCPUs (AMD EPYC).", "r²SCAN+rVV10+SOC single point with band energies (6 atoms, 24 k-points, bands at 10 k-points): 14 s on 4 vCPUs (AMD EPYC).", "r²SCAN+rVV10+SOC single point with band energies (6 atoms, 24 k-points, with a search for the band edges over many further k-points): 6 s on 16 vCPUs (AMD EPYC).", "Together these used 8.9 vCPU-minutes."]}}